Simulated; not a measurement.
{"formula": "BeP2", "space_group": "C2/c", "property": "barrier to an ion's migration", "of": {"ion": "Be", "charge": 2, "mechanism": "vacancy", "path": "the easiest"}, "method": {"name": "HSE06 in a supercell, on paths from nudged elastic bands in the learned potential PET-MAD", "program": "The DFT code, with UPET 0.3.1 and ASE 3.30 for the paths", "known_error": "In our tests on 21 barriers of charged defects in insulators, nearly all of them vacancies, HSE06 missed the measured one by 0.16 eV on average and was too low in 17, where r²SCAN missed by 0.13 eV."}, "notes": ["The barrier is the least energy, above the lowest form of one isolated vacancy, at which the hops that were found join into an endless path. The energy to make the vacancy, its binding to other defects, and zero-point motion are left out.", "The potential's own values and the size corrections come from structures that the learned potential PET-MAD relaxed and DFT didn't. The potential was trained on r²SCAN, and has no notion of charge.", "Each energy has its own size correction, for the strain between the defect and its periodic copies, which the potential finds in a cell of 288 atoms. By a sum over point charges, the charge's interaction with its copies makes the barrier too high by about 0.7 eV divided by the static permittivity, which wasn't calculated.", "HSE06 samples the supercell's whole zone with one special k-point.", "An element's sites are numbered in the order in which the structure lists them.", "Fixed settings of the search for hops, unless a run says otherwise: BFGS relaxes the defect's forms to 0.015 eV/Å or for 150 steps, whichever comes first. A band starts with 5 to 9 images between its ends, and has springs of 1 eV/Å² and the improved tangent. FIRE moves it to 0.3 eV/Å or for 25 steps, and then, with its top image climbing and looser limits for the others, to 0.04 eV/Å or for 80 steps. A band that passes a resting place is split there. A top image that hasn't settled is then moved on its own, by BFGS. A hop is given up if its ends relax to other places, if over 0.12 eV/Å is left on its top image, or if an atom jumps over 2.2 Å between images. In a larger cell BFGS relaxes each form and saddle to 0.01 eV/Å or for 110 steps, with a saddle kept from moving along its band. Any band still running 120 minutes into the search is stopped, and so is any relaxation at 180 minutes.", "Fixed settings of DFT's correction of a hop: it takes up to 10 quasi-Newton steps, which start from the potential's force constants and move no atom over 0.2 Å. They end once the next is predicted to change the energy by under 0.02 eV, or 0.06 after the last that is allowed, and that change is added. A saddle whose first forces reach 0.15 eV/Å (rms) is also tested by a step off it, if any step is left. HSE06 takes its own such steps after the semilocal functional's, from that one's geometry and force constants wherever it has settled the cell."], "caution": "Some of these results are doubtful; see the notes after them.", "structure": {"cell": {"a": 10.041, "b": 10.04, "c": 7.923, "beta": 108.42}, "sites": [["Be", "8f", 0.0835, 0.1864, 0.0765], ["Be", "8f", 0.1703, 0.4394, 0.4269], ["P", "4e", 0, 0.067, 0.25], ["P", "4e", 0, 0.5578, 0.25], ["P", "8f", 0.0807, 0.312, 0.5796], ["P", "8f", 0.1659, 0.064, 0.9158], ["P", "8f", 0.2462, 0.3122, 0.2531]], "relaxed_in": "r²SCAN", "starting_structure": "a calculated one from the Materials Project"}, "values": {"barrier_eV": 2.45, "path_crosses_the_crystal": "along ⟨110⟩, or along a like direction in a separate row", "hops_calculated_in_DFT": [{"between": "Be2 and Be1", "length_Å": 3.51, "direction": "along ⟨110⟩", "saddle_above_the_lowest_form_eV": 2.22}, {"between": "Be2 and Be1", "length_Å": 3.59, "direction": "along ⟨110⟩", "saddle_above_the_lowest_form_eV": 2.45}], "energy_above_the_lowest_form_eV": {"Be2": 0.0, "Be1": 0.12}, "neighbours_of_the_moving_ion": {"at_the_limiting_saddle": "1 P at 2.02 Å, 4 more P at 2.43 to 2.53 Å and 2 Be at 2.75 Å", "nearest_other_atom_there": "P at 3.14 Å", "nearest_P_there_had_they_not_moved": "1.84 Å", "nearest_P_when_it_is_on_its_lattice_site": "4 at 2.12 to 2.19 Å"}, "size_correction_in_the_barrier_eV": -0.14, "by_the_learned_potential_alone": {"barrier_eV": 1.8, "energies_along_the_limiting_hop_without_size_correction_eV": [0.01, 0.58, 1.5, 1.78, 1.94, 1.73, 1.15, 0.43, 0.04], "limiting_hop_bows_by_Å": 0.8}}, "ground_state": {"method": "r²SCAN", "program": "dft", "energy_above_hull_meV_per_atom": 0, "magnetic_order": "none"}, "notes_on_the_results": {"notes": ["The supercell has 48 atoms and repeats every 9.4 Å, with the crystal's lattice held. The vacancy is made by removing Be²⁺, against a uniform background charge, so no polaron goes with it. The lattice is r²SCAN's, and HSE06's own could give another barrier. The potential has no notion of charge, so its own energies may be those of another charge.", "As the potential relaxes it, without DFT, the vacancy is lowest at Be2. It is 0.01 eV higher at Be1.", "For comparison, r²SCAN by the DFT code puts the limiting saddle 2.41 eV above the same form of the vacancy, with the same correction for the cell's size, where HSE06 has 2.45.", "On the vacancy and the saddle as r²SCAN had relaxed them, HSE06 found forces of 0.05 and 0.08 eV/Å (rms), so small that the gain from relaxing was only estimated.", "HSE06's barrier was sought only for the easiest path. In the semilocal functional, the easiest path takes 2.41 eV, and joining hops into one network in all three directions takes 2.58 eV, by a calculation that rests partly on structures which only the potential relaxed.", "In the supercell the potential has 1.94 eV for the saddle that limits its own easiest path, and on the same structures, with no atom moved, a second potential, PET-OMat, has 1.89 eV.", "The search follows a limited number of forms and hops, and can miss a lower path. Of 18 candidate hops, 14 were followed to a saddle.", "The remaining notes are on the crystal's structure and ground state.", "At its size, the gap in r²SCAN is typically 20 to 40% too narrow, by our tests, and can be under half the real one."]}, "run_times": {"this_property": ["HSE06 single point, 6 runs: from 13 s to 45 s (both of those: 47 atoms, 1 k-point, charged cell) on 16 vCPUs, summing to 3.0 min.", "r²SCAN single point, 19 runs: from 5 s (24 atoms, 18 k-points) to 11 s (47 atoms, 1 k-point, charged cell) on 4 vCPUs (AMD EPYC), summing to 2.1 min.", "The learned potential PET-MAD, relaxations and nudged elastic bands for a vacancy's hops (47 atoms, at least 14 paths, minima and saddles relaxed again with 287 atoms): 4.0 min on 16 vCPUs (Intel Xeon).", "The learned potential PET-MAD, finite-difference Hessian to precondition DFT's steps, 4 runs (47 atoms): 26 to 29 s each on 4 vCPUs (AMD EPYC), summing to 1.8 min.", "Together these used 2.2 vCPU-hours."]}}